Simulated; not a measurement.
{"formula": "LaCuO2", "space_group": "R-3m", "property": "point defect", "of": {"defect": "O vacancy"}, "method": {"name": "DD-RSH-CAM supercell at one k-point, with the atoms held where r²SCAN left them after a search in PBEsol, and corrected for its size", "program": "VASP 6.6.1, with our DFT code for the band gap and the permittivities, and pydefect 0.10.1 for the correction", "known_error": "Seven anion vacancies' levels were 0.2 eV from measured ones on average."}, "notes": ["Charges from +2 to 0 were calculated, in a supercell of 48 atoms whose images lie 9.8 Å apart. There, at one mean-value k-point, away from Γ, VASP relaxed six defect structures with PBEsol, and then, with r²SCAN, the best at each charge that the defect held. A relaxation stops, often at its first step in the second functional, once it is predicted to gain under 4 meV more in the first or 8 meV in the second, and that gain is counted. One that runs out of steps may have up to 50 meV left. The size correction (after Kumagai and Oba) uses a static permittivity of 8.3 to 14.2 by axis.", "Only the nearest neighbours are listed, so longer bonds may be left out.", "The remaining notes are on the crystal's structure and ground state.", "r²SCAN binds monovalent Cu in oxides too weakly against divalent Cu and the metal, by about 0.1 eV for each Cu atom in our test against measurement. So it makes Cu₂O unstable against CuO and Cu, though the real one is stable.", "r²SCAN puts Cu's and Ag's filled d levels too high, so such a compound's gap is typically 0.8 to 1.5 eV too narrow, and can close."], "caution": "Some of these results are doubtful; see the notes after them.", "structure": {"cell": {"a": 3.853, "c": 16.889}, "sites": [["La", "3a", 0, 0, 0], ["Cu", "3b", 0, 0, 0.5], ["O", "6c", 0, 0, 0.3937]], "relaxed_in": "r²SCAN", "starting_structure": "a measured one from the Crystallography Open Database"}, "values": {"host_band_gap_eV": 4.77, "stable_charges": [2, 1, 0], "further_charges_may_be_stable": true, "transition_levels": [{"charges": "+2/+1", "above_valence_band_eV": 1.79, "below_conduction_band_eV": 2.98}, {"charges": "+1/0", "above_valence_band_eV": 2.35, "below_conduction_band_eV": 2.42}]}, "ground_state": {"method": "r²SCAN", "program": "our DFT code", "energy_above_hull_meV_per_atom": 19, "magnetic_order": "none"}, "notes_on_the_results": {"notes": ["VASP then ran DD-RSH-CAM on three of the defect's structures and on the perfect cell, with the atoms held. Those are the states that were stable in r²SCAN or might become so, and the hybrid hasn't tested any other charge. The valence-band top is the perfect cell's highest level, moved by r²SCAN's step from its k-point to the true top, and the gap of 4.8 eV is DD-RSH-CAM's by our DFT code. DD-RSH-CAM's share of exact exchange falls from 100% at short range to 22% at long range, which is the inverse of the crystal's electronic permittivity, and is half way between at 0.4 Å. In our tests DD-RSH-CAM gives Cu₂O its measured gap, but makes those of CuCl, CuBr and CuI 0.5 to 0.8 eV too wide.", "As the Fermi level rises through the gap, the defect's charge goes from +2 to +1, then 0. (+2/+1) lies 1.79 eV above the valence-band top and 2.98 eV below the conduction-band bottom. (+1/0) lies 2.35 eV above the valence-band top and 2.42 eV below the conduction-band bottom. No negative state was found to be stable in the gap.", "Counting from the valence-band top, the study from r²SCAN's energies, in HSE06's gap of 3.9 eV, has (+2/+1) at 1.53 eV; (+1/0) at 1.90 eV. That puts (+2/+1) 2.33 eV and (+1/0) 1.96 eV below HSE06's conduction-band bottom.", "At a charge of +2, one Cu atom nearby moves 1.4 Å, and then has 1 O at 1.86 Å. At a charge of +1, with one unpaired electron and 69% of the atoms' spin on three Cu, its nearest Cu (at first 1.79 Å away) moves about 0.25 Å outwards. At a charge of 0, its nearest Cu (at first 1.79 Å away) moves about 0.25 Å inwards.", "Much of the conduction-band bottom lies on La, whose 4f levels r²SCAN misplaces, so the defect's levels are less sure than usual. No run was made at a negative charge, since the search stops where PBEsol shows no level of the defect's own for more electrons, so such a state isn't ruled out."]}, "run_times": {"this_property": ["Our DFT code, r²SCAN DFPT permittivity and Born charges with their ground state (4 atoms, 196 k-points, further k-points of its own for the field's response): 17 s on 4 vCPUs (AMD EPYC).", "Our DFT code, RPA@r²SCAN dielectric matrix at one q-point with its ground state (4 atoms, 2×2×2 k-mesh, 650 empty bands, 150 eV screening cutoff): 9 s on 4 vCPUs (Intel Xeon).", "Our DFT code, DD-RSH-CAM single point (4 atoms, 196 k-points): 21 s on 16 vCPUs (AMD EPYC).", "Our DFT code, DD-RSH-CAM's screened stand-in single point with band energies, 2 runs (4 atoms, 196 k-points, bands at 1 k-point): 21 to 24 s each on 16 vCPUs (AMD EPYC).", "Our DFT code, r²SCAN single point (4 atoms, 196 k-points): 6 s on 4 vCPUs (AMD EPYC).", "Our DFT code, HSE06 single point with band energies (4 atoms, 196 k-points, bands at 1 k-point): 17 s on 16 vCPUs (AMD EPYC).", "Our DFT code, r²SCAN single point with band energies (4 atoms, 256 k-points, bands at 4 k-points): 6 s on 4 vCPUs (AMD EPYC).", "Our DFT code, r²SCAN DFPT Γ-point phonons, permittivity and Born charges with their ground state (4 atoms, 196 k-points, further k-points of its own for the field's response): 22 s on 4 vCPUs (AMD EPYC).", "pydefect, finite-size charge corrections, 8 runs: 2 to 3 s each on 4 vCPUs (AMD EPYC), summing to 17 s.", "Its runs, timed or not, include those on the perfect crystal, and the semilocal search for the defect's structures."]}}